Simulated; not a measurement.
{"formula": "LaIrGe3", "space_group": "I4mm", "property": "surface energy and work function", "of": {"face": "(1 0 0)", "termination": "LaIrGe3, with LaIrGe3 at 2.23 Å beneath it as cut"}, "method": {"name": "r²SCAN on a slab", "program": "dft", "known_error": "In our r²SCAN tests, work functions were 0.2 eV too low on average and up to 0.7 (37 faces of 16 crystals), and five elements' mean surface energies within 21% of measurement; compounds' are untested."}, "notes": ["The surface stress is rough: in our test on one face of a metal, it went from 0.8 to 1.9 N/m with the mesh and the thickness.", "The cut breaks 17.8 La–Ge (3.24 to 3.47 Å), 8.9 La–Ir (3.54 Å), 4.5 Ge–Ge (2.74 Å) and 4.5 Ir–Ge (2.46 Å) bonds per nm², for the two new faces together.", "The slab is bare and stoichiometric. A learned potential (PET-OMat) chose its cut and starting positions, from which r²SCAN relaxed it. A reconstruction may have been missed, and no other thickness was tried.", "The values leave out spin–orbit coupling."], "structure": {"cell": {"a": 4.452, "c": 10.092}, "sites": [["La", "2a", 0, 0, 0], ["Ir", "2a", 0, 0, 0.3397], ["Ge", "2a", 0, 0, 0.5781], ["Ge", "4b", 0, 0.5, 0.2365]], "relaxed_in": "r²SCAN", "starting_structure": "a calculated one from the Materials Project", "slab": {"atoms": 30, "thickness_A": 13.4, "surface_cell": {"a": 4.45, "b": 10.09, "gamma": 90.0}}}, "values": {"surface_energy_J_per_m2": 1.05, "work_function_eV": 4.11, "tensile_surface_stress_averaged_over_directions_N_per_m": 2.6, "outer_atoms_move_out_from_slab_middle_A": {"La": -0.2, "Ge": 0.14, "Ir": -0.19}}, "ground_state": {"method": "r²SCAN", "program": "dft", "energy_above_hull_meV_per_atom": 0, "magnetic_order": "none"}, "run_times": {"this_property": ["The learned potential PET-OMat, first guess at the structure, which DFT may not use (5 atoms): 11 s on 4 vCPUs (AMD EPYC).", "The learned potential PET-OMat, screening and relaxations of candidate slabs, 3 runs (at most 112 atoms): from 27 s (1 face) to 1.9 min (12 faces) on 16 vCPUs (AMD EPYC), summing to 3.1 min.", "r²SCAN relaxation in a fixed cell, 5 runs (cell with vacuum): from 16 s (15 atoms, 81 k-points, 5 steps) to 2.5 min (40 atoms, 35 k-points, 7 steps) on 16 vCPUs (AMD EPYC), summing to 6.3 min.", "r²SCAN single point, 6 runs: from 27 s (10 atoms, 1,053 k-points) to 2.7 min (40 atoms, 70 k-points, cell with vacuum) on 16 vCPUs (AMD EPYC), summing to 7.2 min.", "r²SCAN single point, 4 runs: from 27 s (5 atoms, 13×13×13 k-mesh) to 2.1 min (5 atoms, 2,340 k-points) on 4 vCPUs, summing to 5.4 min.", "Together these used 4.8 vCPU-hours.", "These runs were for 5 cuts of its faces together."]}}